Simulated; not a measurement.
{"formula": "RuRh6Pt5", "space_group": "Immm", "property": "Bader charges", "method": {"name": "r²SCAN, with Bader's analysis of the density", "program": "our DFT code", "known_error": "In our tests on over 100 crystals, our DFT code's and VASP's mean charges of an element differed by 0.01 e in the median, and by about 0.3 e at most, in perchlorates, where our DFT code's match a calculation with all the electrons."}, "notes": ["Sites are numbered by element in the order of the structure's list, and are given only where an element's atoms differ by 0.05 e or more.", "A Bader charge is not an oxidation state: in a salt it's usually smaller, and in an alloy it also counts how the atoms share the space.", "Our own script averages the atoms' charges, and gives any maximum of the density on a bond between two like atoms of a non-metal or metalloid to those atoms.", "Electrons between the atoms, as in an electride, count as an atom's unless the density has a maximum there.", "The values leave out spin–orbit coupling."], "caution": "The crystal's structure or ground state is in some doubt; see the notes after the results.", "values": {"mean_charges_e": {"Ru": 0.37, "Rh": 0.14, "Pt": -0.24}, "charges_of_unlike_sites_e": {"Pt1": -0.19, "Pt2": -0.21, "Pt3": -0.28}, "mean_basin_volumes_Å3": {"Ru": 13.2, "Rh": 13.5, "Pt": 15.6}}, "structure": {"cell": {"a": 3.849, "b": 7.714, "c": 11.59}, "sites": [["Ru", "2a", 0, 0, 0], ["Rh", "4h", 0, 0.2564, 0.5], ["Rh", "8l", 0, 0.2473, 0.1649], ["Pt", "2d", 0.5, 0, 0.5], ["Pt", "4i", 0, 0, 0.3349], ["Pt", "4j", 0.5, 0, 0.1637]], "relaxed_in": "r²SCAN", "starting_structure": "a calculated one from the Alexandria database"}, "ground_state": {"method": "r²SCAN", "program": "our DFT code", "energy_above_hull_meV_per_atom": 7, "magnetic_order": "none", "kind_of_order_is_decided_in_this_method": false}, "notes_on_the_results": {"notes": ["The remaining notes are on the crystal's structure and ground state.", "The magnetic order is undecided, since the lowest states are too close to rank with confidence."]}, "run_times": {"this_property": ["Our DFT code, r²SCAN single point with Bader charges (12 atoms, 540 k-points): 22 s on 16 vCPUs (Intel Xeon)."]}}